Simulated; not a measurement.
{"formula": "Sr2BN2I", "space_group": "P2_1/m", "property": "surface energy and band edges", "of": {"face": "(0 0 1)", "termination": "SrNI, with B at 0.70 Å beneath it as cut"}, "method": {"name": "r²SCAN on a slab, with HSE06 for the band edges that are marked so", "program": "dft", "known_error": "In our tests on ten faces, ionisation energies were on average 0.4 eV off in HSE06 and 0.8 in r²SCAN, and up to 1.1 and 1.7 too low (MgO), and seven faces' affinities 0.3 and 0.4 eV off on average, and up to 0.9 and 1.2; the surface energy is untested."}, "notes": ["The slab is bare and stoichiometric. A learned potential (PET-OMat) chose its cut and starting positions, from which r²SCAN relaxed it, with its middle held. A reconstruction may have been missed.", "The values leave out spin–orbit coupling.", "The remaining notes are on the crystal's structure and ground state.", "The gap in r²SCAN is typically 20 to 30% too narrow, by our tests."], "structure": {"cell": {"a": 10.323, "b": 4.225, "c": 13.294, "beta": 91.24}, "sites": [["Sr", "2e", 0.0756, 0.25, 0.4038], ["Sr", "2e", 0.1944, 0.25, 0.8842], ["Sr", "2e", 0.6044, 0.25, 0.3259], ["Sr", "2e", 0.6483, 0.25, 0.8699], ["B", "2e", 0.1613, 0.25, 0.6474], ["B", "2e", 0.5836, 0.25, 0.1043], ["N", "2e", 0.053, 0.25, 0.5904], ["N", "2e", 0.2694, 0.25, 0.7056], ["N", "2e", 0.4776, 0.25, 0.1606], ["N", "2e", 0.6955, 0.25, 0.0549], ["I", "2e", 0.0792, 0.25, 0.1419], ["I", "2e", 0.6529, 0.25, 0.5966]], "relaxed_in": "r²SCAN", "starting_structure": "a measured one from the Crystallography Open Database", "slab": {"atoms": 48, "thickness_A": 26.6, "surface_cell": {"a": 4.22, "b": 10.32, "gamma": 90.0}}}, "values": {"surface_energy_J_per_m2": 0.4, "ionisation_energy_eV": 4.36, "electron_affinity_eV": 1.33, "ionisation_energy_hse06_eV": 4.88, "electron_affinity_hse06_eV": 1.24, "gap_at_face_eV": 3.03, "tensile_surface_stress_averaged_over_directions_N_per_m": 0.3, "outer_atoms_move_out_from_slab_middle_A": {"I": -0.03, "Sr": -0.14, "N": -0.19}}, "ground_state": {"method": "r²SCAN", "program": "dft", "energy_above_hull_meV_per_atom": 0, "magnetic_order": "none"}, "notes_on_the_results": {"notes": ["The cut breaks 4.6 Sr–I (3.62 Å) and 4.6 Sr–N (2.50 Å) bonds per nm², besides 4.6 Sr–B (3.34 Å) contacts, for the two new faces together.", "Another cut of this face gives 0.47 J/m²."]}, "run_times": {"this_property": ["The learned potential PET-OMat, first guess at the structure, which DFT may not use (24 atoms): 8 s on 4 vCPUs (Intel Xeon).", "The learned potential PET-OMat, screening and relaxations of candidate slabs, 3 runs (at most 128 atoms): from 2.3 min (1 face) to 12 min (14 faces) on 16 vCPUs (AMD EPYC), summing to 18 min.", "r²SCAN relaxation in a fixed cell, 8 runs (cell with vacuum): from 14 s (24 atoms, 8 k-points, 6 steps) to 2.7 min (144 atoms, 4 k-points, 5 steps) on 16 vCPUs (AMD EPYC), summing to 6.3 min.", "r²SCAN single point, 8 runs: from 17 s (24 atoms, 6 k-points, cell with vacuum) to 33 s (48 atoms, 3 k-points, cell with vacuum) on 4 vCPUs (AMD EPYC), summing to 3.3 min.", "r²SCAN single point, 7 runs (cell with vacuum): from 16 s (96 atoms, 1 k-point) to 72 s (144 atoms, 4 k-points) on 16 vCPUs (AMD EPYC), summing to 3.9 min.", "r²SCAN single point with band energies, 4 runs (cell with vacuum): from 45 s (48 atoms, 10 k-points, bands at 21 k-points) to 5.4 min (144 atoms, 4 k-points, bands at 14 k-points) on 16 vCPUs (AMD EPYC), summing to 8.5 min.", "r²SCAN single point with band energies, 2 runs (24 atoms, 12 k-points, bands at 1 k-point): 15 to 20 s each on 4 vCPUs (AMD EPYC).", "HSE06 single point with band energies (24 atoms, 12 k-points, bands at 1 k-point): 20 s on 32 vCPUs (AMD EPYC).", "HSE06 single point, 4 runs (cell with vacuum): from 25 s (24 atoms, 6 k-points) to 85 s (48 atoms, 3 k-points) on 16 vCPUs (AMD EPYC), summing to 3.4 min.", "Together these used 11 vCPU-hours.", "These runs were for 4 cuts of its faces together."]}}